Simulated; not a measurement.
{"formula": "La2AsTe", "space_group": "P4/mmm", "property": "Bader charges", "method": {"name": "r²SCAN+rVV10, with Bader's analysis of the density", "program": "our DFT code", "known_error": "In our tests on over 100 crystals, our DFT code's and VASP's mean charges of an element differed by 0.01 e in the median, and by about 0.3 e at most, in perchlorates, where our DFT code's match a calculation with all the electrons."}, "notes": ["Sites are numbered by element in the order of the structure's list, and are given only where an element's atoms differ by 0.05 e or more.", "A Bader charge is not an oxidation state: in a salt it's usually smaller, and in an alloy it also counts how the atoms share the space.", "Our own script averages the atoms' charges, and gives any maximum of the density on a bond between two like atoms of a non-metal or metalloid to those atoms.", "Electrons between the atoms, as in an electride, count as an atom's unless the density has a maximum there.", "The values leave out spin–orbit coupling."], "values": {"mean_charges_e": {"La": 1.59, "As": -1.76, "Te": -1.41}, "charges_of_unlike_sites_e": {"La1": 1.54, "La2": 1.63}, "mean_basin_volumes_Å3": {"La": 23.9, "As": 38.4, "Te": 40.0}}, "structure": {"cell": {"a": 4.469, "c": 6.318}, "sites": [["La", "1a", 0, 0, 0], ["La", "1d", 0.5, 0.5, 0.5], ["As", "1b", 0, 0, 0.5], ["Te", "1c", 0.5, 0.5, 0]], "relaxed_in": "r²SCAN+rVV10", "starting_structure": "a calculated one from the Alexandria database"}, "ground_state": {"method": "r²SCAN+rVV10", "program": "our DFT code", "energy_above_hull_meV_per_atom": 74, "magnetic_order": "none"}, "notes_on_the_results": {"notes": ["The remaining notes are on the crystal's structure and ground state.", "The crystal lies 74 meV per atom above another structure of this formula, one from Alexandria in space group R-3m."]}, "run_times": {"this_property": ["Our DFT code, r²SCAN+rVV10 single point with Bader charges (4 atoms, 1,694 k-points): 54 s on 4 vCPUs (Intel Xeon)."]}}